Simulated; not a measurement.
{"formula": "KNaWBr6", "space_group": "P-31c", "property": "magnetic ground state among collinear orders", "method": {"name": "r²SCAN+U+rVV10 (U = 3 eV on W)", "program": "dft", "known_error": "On oxides and halides with a U in our tests, it told rightly whether a magnet has a net moment or is an antiferromagnet in 158 of 184, missed measured ordered moments by 0.3 μB on average, and gave an order to 10 of 11 that really have none. Its competing phases and elements may have used any of our builds. Put on one zero, their energies agreed within 0.13 meV per atom in nine of ten, but about one magnetic run in fifty ended in another state."}, "notes": ["The moments are spins alone, and a site's is that within a sphere whose radius is about 0.4 of its atom's shortest bond. That holds only a third to three quarters of a 4d or 5d ion's spin.", "The values with spin–orbit coupling rest on a further run, with no atom moved and the spins started along c. All the others leave it out.", "The magnetic orders were compared without spin–orbit coupling, which is strong on W, and can change which is lowest."], "caution": "Some of these results are doubtful; see the notes after them.", "structure": {"cell": {"a": 7.217, "c": 13.125}, "sites": [["K", "2b", 0, 0, 0], ["Na", "2c", "1/3", "2/3", 0.25], ["W", "2d", "2/3", "1/3", 0.25], ["Br", "12i", 0.0385, 0.3851, 0.6367]], "relaxed_in": "r²SCAN+U+rVV10 (U = 3 eV on W)", "starting_structure": "a calculated one from the Alexandria database"}, "values": {"magnetic_order": "ferromagnetic", "kind_of_order_is_decided_in_this_method": false, "net_moment_μB_per_formula_unit": 2.0, "magnetisation_T": 0.079, "site_moments_μB": {"W": 1.42}, "with_spin_orbit": {"sizes_of_spin_moments_μB": {"W": 1.37}, "net_spin_moment_μB_per_formula_unit": 1.94}, "without_it_on_the_same_k_points": {"sizes_of_spin_moments_μB": {"W": 1.42}, "net_spin_moment_μB_per_formula_unit": 2.0}, "list_of_orders": [{"order": "parallel spins", "energy_meV_per_magnetic_atom": 0}, {"order": "spins opposed in 2/3 of the W–W pairs at 7.22 Å and 1/3 at 7.77 Å", "energy_meV_per_magnetic_atom": 0.1}, {"order": "spins opposed in 2/3 of the W–W pairs at 7.22 Å and half at 7.77 Å", "energy_meV_per_magnetic_atom": 0.3}, {"order": "spins opposed in 2/3 of the W–W pairs at 7.22 Å and 2/3 at 7.77 Å", "energy_meV_per_magnetic_atom": 0.5}]}, "ground_state": {"method": "r²SCAN+U+rVV10", "program": "dft", "energy_above_hull_meV_per_atom": 42}, "notes_on_the_results": {"notes": ["By their coarse meshes of k-points, the list's energies can be several meV off.", "The magnetic order is undecided, since the lowest states are too close to rank with confidence. One of them has opposed spins and no net moment, and the values are for another. The spins lie 7.2 Å or more apart and hardly couple, so they would be paramagnetic at all but the lowest temperatures.", "This is the lowest state found from seven collinear starts. The list's distances and energies, per W, are from rougher runs with fewer k-points, on the structure relaxed from parallel spins. With the full k-points, and relaxed only where that promised a gain, the best other state lies 0.1 meV per W higher. The gap depends on the order: in r²SCAN+U+rVV10 and on the same k-points, another state, with opposed spins and no net moment, has a gap that is 0.23 eV wider. The list leaves out further states, from +0.5 up.", "The electrons with a U may settle in several states, and this is the lowest that a search found in this cell.", "The gap in r²SCAN+U+rVV10 may be too narrow, but a U on Mo or W can also open a gap in a crystal that is really a metal."]}}